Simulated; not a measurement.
{"material": "amorphous Zr₀.₆Ta₀.₄O₂.₂ on GaP", "family": "amorphous insulators on silicon, germanium and other cubic channels", "design": {"channel": "GaP", "host": "Zr", "guest": "Ta", "share": 0.4, "nitrogen": 0}, "what": "one periodic stack of amorphous Zr₀.₆Ta₀.₄O₂.₂ and GaP(001), with two interfaces", "formula": "Ga48Ta14Zr21O89P40", "method": "A stack is periodic, with two abrupt interfaces on GaP(001), and has no native oxide, interlayer, hydrogen or fixed charge. Both of the channel's faces end in Ga. The insulator has just enough extra anions to take the electrons of the faces' cut bonds. The insulator was melted and quenched between the faces by the learned potential PET-MAD, with every mass set to 25 u, under restraints that keep the channel whole, its back bonds free of anions, the anions apart and the film unpolarised. Then r²SCAN relaxed it for up to about eight steps at one k-point, with the channel's inner planes held, and lined up the two sides by the potentials at their atoms. The insulator's edges are medians over 6 cells of the glass alone, which PET-MAD quenched and r²SCAN relaxed. They are from PBE0 with 1/ε∞ of exact exchange, in one snapshot of PET-MAD's zero-point and 300 K vibrations. The channel's edges are HSE06's at r²SCAN's lattice, with the valence edge raised as spin–orbit coupling raises r²SCAN's. The code is our DFT code, but for the channel's lattice and spin–orbit shift and the glass's ε∞, which are VASP's.", "check_against_measurements": {"summary": "This method failed its check, against internal photoemission from one group on 12 channels and photoemission from seven groups on silicon. Between channels, a change in the insulator's conduction edge over the channel's valence edge was 0.68 eV off (root mean square), where 0.5 was allowed and predicting no change gives 0.70. A change of insulator was 0.69 eV off for electrons, against 0.64, and 0.87 for holes, against 0.92. Without silica, both were about twice as far off as predicting no change. Against internal photoemission, the conduction edges of insulators other than silica lay 0.5 eV too low on silicon, on average, and 0.5 eV too high on germanium. Barriers for holes were 0.7 eV too high on average, and Al₂O₃'s and HfO₂'s on silicon 0.9 to 2.3 eV too high. Nine of the alloy channels weren't compared, SiGe among them. The channel's gap, which the barrier for electrons subtracts, is unchecked, as are the density, the permittivity and the bonds.", "properties": {}}, "caveats": ["The potential feels no long-range field, and it sets where the ions near the interface end up, and so the interface's dipole. Melting eight pairs again in r²SCAN moved their mean barriers by up to 0.7 eV, and the standard errors leave that out.", "A stack has a gap if r²SCAN gives it over 0.3 eV at its one k-point. The others are averaged in, and the mean is unsound if they are the majority.", "By our own rule, a cell is partly crystallised if its cations' strongest Bragg peak is over half a perfect crystal's. Glassy ones have 0.15 to 0.4 of it, and some lie between.", "The hybrid's gaps of these glasses can miss those of real films by about 2 eV either way. Silica's is 9.9 eV against a measured 8.9 (Afanas'ev and Stesmans, 2000)."], "this_stack": {"electron_barrier_ev": 1.023, "hole_barrier_ev": 2.227, "r2scan_gap_at_one_k_point_ev": 2.22}, "mean_of_all_stacks": {"electron_barrier_ev": 0.908, "hole_barrier_ev": 2.342, "percent_with_a_gap": 100.0}, "partly_crystallised": false, "strongest_bragg_peak_of_the_cations": 0.235, "mean_atom_of_the_channel_faces": {"bonds_to_insulator_anions": 2.062, "bonds_to_insulator_cations": 0.062, "bonds_along_the_face": 0.0, "share_with_under_four_bonds": 0.0}, "largest_force_left_ev_angstrom": 0.301, "quench_ps": 13.8, "structure_from_learned_potential": {"lattice_angstrom": [[10.9, 0.0, 0.0], [0.0, 10.9, 0.0], [0.0, 0.0, 31.127]], "sites_fractional": [["Ga", 0.0159, 0.9892, 0.43], ["Ga", 0.2257, 0.2194, 0.4371], ["Ga", 0.0204, 0.5342, 0.4342], ["Ga", 0.2404, 0.7343, 0.4314], ["Ga", 0.4586, 0.9718, 0.4399], ["Ga", 0.804, 0.2867, 0.442], ["Ga", 0.5303, 0.5125, 0.4433], ["Ga", 0.7895, 0.8106, 0.4474], ["P", 0.1311, 0.3794, 0.3955], ["P", 0.3742, 0.1244, 0.394], ["P", 0.1305, 0.8655, 0.3857], ["P", 0.3914, 0.6222, 0.3952], ["P", 0.6406, 0.3754, 0.3992], ["P", 0.8883, 0.1344, 0.3961], ["P", 0.6277, 0.8846, 0.4012], ["P", 0.871, 0.6443, 0.3973], ["Ga", 0.0058, 0.2578, 0.3498], ["Ga", 0.253, 0.0015, 0.3481], ["Ga", 0.9951, 0.7474, 0.3481], ["Ga", 0.2602, 0.5009, 0.3514], ["Ga", 0.5061, 0.2537, 0.3525], ["Ga", 0.7502, 0.0078, 0.3532], ["Ga", 0.5062, 0.7552, 0.352], ["Ga", 0.7549, 0.5068, 0.3527], ["P", 0.125, 0.125, 0.3064], ["P", 0.375, 0.375, 0.3064], ["P", 0.125, 0.625, 0.3064], ["P", 0.375, 0.875, 0.3064], ["P", 0.625, 0.125, 0.3064], ["P", 0.875, 0.375, 0.3064], ["P", 0.625, 0.625, 0.3064], ["P", 0.875, 0.875, 0.3064], ["Ga", 0.0, 0.0, 0.2626], ["Ga", 0.25, 0.25, 0.2626], ["Ga", 0.0, 0.5, 0.2626], ["Ga", 0.25, 0.75, 0.2626], ["Ga", 0.5, 0.0, 0.2626], ["Ga", 0.75, 0.25, 0.2626], ["Ga", 0.5, 0.5, 0.2626], ["Ga", 0.75, 0.75, 0.2626], ["P", 0.125, 0.375, 0.2189], ["P", 0.375, 0.125, 0.2189], ["P", 0.125, 0.875, 0.2189], ["P", 0.375, 0.625, 0.2189], ["P", 0.625, 0.375, 0.2189], ["P", 0.875, 0.125, 0.2189], ["P", 0.625, 0.875, 0.2189], ["P", 0.875, 0.625, 0.2189], ["Ga", 0.0, 0.25, 0.1751], ["Ga", 0.25, 0.0, 0.1751], ["Ga", 0.0, 0.75, 0.1751], ["Ga", 0.25, 0.5, 0.1751], ["Ga", 0.5, 0.25, 0.1751], ["Ga", 0.75, 0.0, 0.1751], ["Ga", 0.5, 0.75, 0.1751], ["Ga", 0.75, 0.5, 0.1751], ["P", 0.125, 0.125, 0.1313], ["P", 0.375, 0.375, 0.1313], ["P", 0.125, 0.625, 0.1313], ["P", 0.375, 0.875, 0.1313], ["P", 0.625, 0.125, 0.1313], ["P", 0.875, 0.375, 0.1313], ["P", 0.625, 0.625, 0.1313], ["P", 0.875, 0.875, 0.1313], ["Ga", 0.9978, 0.002, 0.0867], ["Ga", 0.2532, 0.249, 0.0883], ["Ga", 0.9977, 0.5007, 0.0891], ["Ga", 0.2491, 0.7519, 0.0903], ["Ga", 0.5038, 0.997, 0.0869], ["Ga", 0.7572, 0.242, 0.0842], ["Ga", 0.5026, 0.4964, 0.0871], ["Ga", 0.7476, 0.7496, 0.086], ["P", 0.1337, 0.3853, 0.0475], ["P", 0.3671, 0.1151, 0.0436], ["P", 0.1204, 0.869, 0.0468], ["P", 0.3751, 0.6304, 0.0483], ["P", 0.6241, 0.3683, 0.0402], ["P", 0.8838, 0.1158, 0.0363], ["P", 0.6345, 0.8818, 0.0413], ["P", 0.8701, 0.6153, 0.0434], ["Ga", 0.0255, 0.2538, 0.0044], ["Ga", 0.2583, 0.9659, 0.0021], ["Ga", 0.9882, 0.7532, 0.0032], ["Ga", 0.2247, 0.5441, 0.0061], ["Ga", 0.5125, 0.2161, 0.0028], ["Ga", 0.764, 0.9744, 0.9851], ["Ga", 0.4909, 0.7621, 0.0066], ["Ga", 0.786, 0.4577, 0.0007], ["Zr", 0.9601, 0.8256, 0.7654], ["O", 0.1213, 0.4301, 0.9188], ["O", 0.3207, 0.4858, 0.6283], ["O", 0.6169, 0.8629, 0.842], ["Ta", 0.2998, 0.473, 0.6892], ["Ta", 0.1749, 0.0986, 0.7944], ["O", 0.1507, 0.5749, 0.682], ["O", 0.3673, 0.8509, 0.9817], ["O", 0.3961, 0.8731, 0.604], ["O", 0.3313, 0.86, 0.4561], ["Zr", 0.9335, 0.4097, 0.9132], ["O", 0.2745, 0.3049, 0.5794], ["O", 0.4979, 0.5658, 0.8691], ["O", 0.4283, 0.2277, 0.9476], ["O", 0.4609, 0.9663, 0.9159], ["O", 0.1715, 0.7777, 0.8687], ["O", 0.7561, 0.4548, 0.5618], ["O", 0.7197, 0.9823, 0.9241], ["O", 0.8853, 0.8562, 0.9757], ["O", 0.22, 0.8192, 0.5292], ["O", 0.2224, 0.4659, 0.7503], ["O", 0.4325, 0.5639, 0.7079], ["O", 0.6716, 0.9509, 0.6405], ["O", 0.795, 0.2656, 0.501], ["Ta", 0.6014, 0.2164, 0.816], ["O", 0.6967, 0.5919, 0.6843], ["O", 0.0083, 0.3489, 0.5593], ["Zr", 0.741, 0.7672, 0.6474], ["Zr", 0.8792, 0.2296, 0.831], ["Zr", 0.573, 0.1039, 0.9145], ["Zr", 0.7975, 0.9162, 0.8676], ["O", 0.1669, 0.822, 0.6566], ["O", 0.0956, 0.5946, 0.5994], ["Zr", 0.5847, 0.6541, 0.7295], ["O", 0.5026, 0.0841, 0.847], ["Ta", 0.5535, 0.694, 0.8301], ["O", 0.5691, 0.6729, 0.965], ["Ta", 0.2097, 0.1733, 0.678], ["O", 0.3522, 0.303, 0.6796], ["O", 0.185, 0.0798, 0.8584], ["O", 0.8188, 0.9091, 0.7434], ["O", 0.1447, 0.2125, 0.9577], ["O", 0.2249, 0.1309, 0.7346], ["O", 0.9607, 0.9552, 0.8919], ["Zr", 0.7238, 0.6433, 0.5319], ["O", 0.5168, 0.7982, 0.7738], ["O", 0.5739, 0.4152, 0.6367], ["O", 0.3229, 0.4491, 0.9688], ["O", 0.9254, 0.8936, 0.4637], ["Ta", 0.4426, 0.3397, 0.6107], ["O", 0.5905, 0.0657, 0.7727], ["O", 0.1246, 0.6445, 0.4653], ["O", 0.1498, 0.0633, 0.4613], ["O", 0.2511, 0.2603, 0.8037], ["O", 0.3247, 0.9855, 0.793], ["Ta", 0.2579, 0.9803, 0.5032], ["Ta", 0.4877, 0.9538, 0.804], ["O", 0.7287, 0.7947, 0.5015], ["Zr", 0.7446, 0.4877, 0.6285], ["O", 0.6702, 0.6167, 0.7917], ["O", 0.3968, 0.8066, 0.8465], ["O", 0.4178, 0.0379, 0.4946], ["Ta", 0.3243, 0.3908, 0.5208], ["Zr", 0.0933, 0.674, 0.5376], ["O", 0.3291, 0.3527, 0.8793], ["O", 0.0521, 0.8023, 0.5847], ["O", 0.9598, 0.2296, 0.8938], ["Zr", 0.6821, 0.0048, 0.7099], ["O", 0.6428, 0.2494, 0.8743], ["Zr", 0.1406, 0.4165, 0.6011], ["O", 0.3128, 0.6757, 0.9251], ["Ta", 0.8817, 0.3989, 0.5249], ["Ta", 0.0305, 0.7205, 0.6451], ["O", 0.2081, 0.5111, 0.5365], ["Zr", 0.2204, 0.9039, 0.6011], ["Zr", 0.9193, 0.2594, 0.689], ["O", 0.0425, 0.1281, 0.6762], ["O", 0.4007, 0.6108, 0.7984], ["O", 0.8802, 0.6166, 0.6344], ["O", 0.9704, 0.4124, 0.7253], ["O", 0.0719, 0.9604, 0.7807], ["O", 0.4951, 0.3418, 0.8017], ["O", 0.2144, 0.0436, 0.5558], ["O", 0.1576, 0.7164, 0.7727], ["O", 0.0203, 0.1929, 0.7964], ["O", 0.1052, 0.6399, 0.9752], ["Zr", 0.8506, 0.6015, 0.8366], ["O", 0.4926, 0.1778, 0.6091], ["O", 0.2088, 0.5525, 0.8446], ["Zr", 0.3226, 0.8543, 0.9131], ["O", 0.9584, 0.5967, 0.8915], ["O", 0.9056, 0.8421, 0.6518], ["O", 0.194, 0.9673, 0.945], ["O", 0.8542, 0.3488, 0.6407], ["O", 0.2792, 0.0574, 0.6421], ["O", 0.504, 0.0331, 0.6941], ["Zr", 0.4926, 0.0068, 0.6331], ["Zr", 0.1481, 0.618, 0.9078], ["O", 0.853, 0.415, 0.8529], ["O", 0.1315, 0.3349, 0.6595], ["O", 0.6322, 0.1231, 0.9776], ["O", 0.475, 0.3944, 0.554], ["O", 0.9246, 0.4151, 0.4627], ["O", 0.9169, 0.3616, 0.9781], ["O", 0.9845, 0.698, 0.7133], ["O", 0.6293, 0.8059, 0.7003], ["O", 0.7788, 0.1569, 0.7033], ["O", 0.9643, 0.5864, 0.7881], ["Ta", 0.2787, 0.3212, 0.9341], ["O", 0.8801, 0.7887, 0.8251], ["Zr", 0.6117, 0.5708, 0.9189], ["Zr", 0.3286, 0.4119, 0.8157], ["Zr", 0.079, 0.076, 0.9076], ["O", 0.6316, 0.5614, 0.4864], ["O", 0.7025, 0.6733, 0.8757], ["O", 0.7437, 0.2746, 0.7899], ["O", 0.7556, 0.475, 0.9408], ["Ta", 0.0623, 0.5497, 0.7382], ["O", 0.9179, 0.5912, 0.5238], ["Ta", 0.2581, 0.7039, 0.8195], ["O", 0.3981, 0.4492, 0.4719], ["O", 0.2512, 0.2592, 0.4929], ["O", 0.6765, 0.6749, 0.5946], ["O", 0.7819, 0.0718, 0.8378]]}, "structure_after_r2scan": {"lattice_angstrom": [[10.9, 0.0, 0.0], [0.0, 10.9, 0.0], [0.0, 0.0, 31.127]], "sites_fractional": [["Ga", 0.0116, 0.9859, 0.4298], ["Ga", 0.2254, 0.2157, 0.4361], ["Ga", 0.0166, 0.5275, 0.4344], ["Ga", 0.2374, 0.7314, 0.431], ["Ga", 0.4591, 0.9682, 0.4391], ["Ga", 0.8005, 0.2874, 0.4429], ["Ga", 0.5273, 0.5093, 0.4439], ["Ga", 0.789, 0.8026, 0.446], ["P", 0.1306, 0.3766, 0.3955], ["P", 0.3746, 0.1218, 0.3933], ["P", 0.1281, 0.8642, 0.3854], ["P", 0.3904, 0.6208, 0.3951], ["P", 0.6382, 0.3734, 0.3992], ["P", 0.8852, 0.1338, 0.3971], ["P", 0.6273, 0.8815, 0.4005], ["P", 0.87, 0.6399, 0.3967], ["Ga", 0.0038, 0.2555, 0.3501], ["Ga", 0.252, 0.0001, 0.3481], ["Ga", 0.9934, 0.7453, 0.3478], ["Ga", 0.259, 0.5, 0.3513], ["Ga", 0.5054, 0.2525, 0.3524], ["Ga", 0.7493, 0.0066, 0.3532], ["Ga", 0.5051, 0.7543, 0.3519], ["Ga", 0.7523, 0.5041, 0.3525], ["P", 0.125, 0.125, 0.3064], ["P", 0.375, 0.375, 0.3064], ["P", 0.125, 0.625, 0.3064], ["P", 0.375, 0.875, 0.3064], ["P", 0.625, 0.125, 0.3064], ["P", 0.875, 0.375, 0.3064], ["P", 0.625, 0.625, 0.3064], ["P", 0.875, 0.875, 0.3064], ["Ga", 0.0, 0.0, 0.2626], ["Ga", 0.25, 0.25, 0.2626], ["Ga", 0.0, 0.5, 0.2626], ["Ga", 0.25, 0.75, 0.2626], ["Ga", 0.5, 0.0, 0.2626], ["Ga", 0.75, 0.25, 0.2626], ["Ga", 0.5, 0.5, 0.2626], ["Ga", 0.75, 0.75, 0.2626], ["P", 0.125, 0.375, 0.2189], ["P", 0.375, 0.125, 0.2189], ["P", 0.125, 0.875, 0.2189], ["P", 0.375, 0.625, 0.2189], ["P", 0.625, 0.375, 0.2189], ["P", 0.875, 0.125, 0.2189], ["P", 0.625, 0.875, 0.2189], ["P", 0.875, 0.625, 0.2189], ["Ga", 0.0, 0.25, 0.1751], ["Ga", 0.25, 0.0, 0.1751], ["Ga", 0.0, 0.75, 0.1751], ["Ga", 0.25, 0.5, 0.1751], ["Ga", 0.5, 0.25, 0.1751], ["Ga", 0.75, 0.0, 0.1751], ["Ga", 0.5, 0.75, 0.1751], ["Ga", 0.75, 0.5, 0.1751], ["P", 0.125, 0.125, 0.1313], ["P", 0.375, 0.375, 0.1313], ["P", 0.125, 0.625, 0.1313], ["P", 0.375, 0.875, 0.1313], ["P", 0.625, 0.125, 0.1313], ["P", 0.875, 0.375, 0.1313], ["P", 0.625, 0.625, 0.1313], ["P", 0.875, 0.875, 0.1313], ["Ga", 0.995, 0.0036, 0.0865], ["Ga", 0.2499, 0.2515, 0.088], ["Ga", 0.9953, 0.5021, 0.0887], ["Ga", 0.2465, 0.7537, 0.0896], ["Ga", 0.4997, 0.0004, 0.087], ["Ga", 0.7544, 0.2436, 0.084], ["Ga", 0.5005, 0.498, 0.0869], ["Ga", 0.7451, 0.7507, 0.0858], ["P", 0.1288, 0.3855, 0.0462], ["P", 0.3604, 0.1152, 0.0427], ["P", 0.1146, 0.8694, 0.0457], ["P", 0.3703, 0.6292, 0.0472], ["P", 0.6197, 0.3687, 0.0393], ["P", 0.8776, 0.1155, 0.0357], ["P", 0.6288, 0.8847, 0.0416], ["P", 0.8647, 0.6133, 0.0424], ["Ga", 0.0175, 0.2539, 0.0031], ["Ga", 0.2482, 0.9693, 0.9996], ["Ga", 0.9795, 0.7541, 0.0025], ["Ga", 0.218, 0.5448, 0.0044], ["Ga", 0.5056, 0.2171, 0.0022], ["Ga", 0.7529, 0.9743, 0.9837], ["Ga", 0.4822, 0.7677, 0.007], ["Ga", 0.7814, 0.4548, 0.9985], ["Zr", 0.9349, 0.8102, 0.7604], ["O", 0.1075, 0.4253, 0.9171], ["O", 0.3171, 0.4863, 0.6265], ["O", 0.6002, 0.8645, 0.8416], ["Ta", 0.2917, 0.4642, 0.6864], ["Ta", 0.1458, 0.0898, 0.7868], ["O", 0.1444, 0.5672, 0.6803], ["O", 0.3539, 0.8486, 0.9811], ["O", 0.3861, 0.871, 0.6004], ["O", 0.3313, 0.8566, 0.4547], ["Zr", 0.9211, 0.4037, 0.9092], ["O", 0.2674, 0.3036, 0.5787], ["O", 0.4924, 0.5772, 0.872], ["O", 0.4171, 0.225, 0.9466], ["O", 0.4501, 0.96, 0.9152], ["O", 0.159, 0.7712, 0.8682], ["O", 0.7538, 0.4545, 0.5674], ["O", 0.7048, 0.9798, 0.9225], ["O", 0.8747, 0.8564, 0.9756], ["O", 0.2143, 0.8163, 0.5268], ["O", 0.2162, 0.4626, 0.7489], ["O", 0.4248, 0.5525, 0.707], ["O", 0.6603, 0.9523, 0.643], ["O", 0.7841, 0.2681, 0.502], ["Ta", 0.5807, 0.2098, 0.8143], ["O", 0.6898, 0.5919, 0.6859], ["O", 0.997, 0.3454, 0.5616], ["Zr", 0.7234, 0.7612, 0.647], ["Zr", 0.8667, 0.2267, 0.8243], ["Zr", 0.5577, 0.1009, 0.914], ["Zr", 0.7833, 0.9121, 0.8662], ["O", 0.1548, 0.8174, 0.6524], ["O", 0.0852, 0.594, 0.597], ["Zr", 0.5662, 0.6544, 0.7279], ["O", 0.4788, 0.0815, 0.8465], ["Ta", 0.5444, 0.6952, 0.8299], ["O", 0.5689, 0.6876, 0.9653], ["Ta", 0.2037, 0.1715, 0.6751], ["O", 0.3516, 0.295, 0.6749], ["O", 0.1369, 0.0715, 0.8492], ["O", 0.78, 0.8603, 0.7351], ["O", 0.1316, 0.2086, 0.9551], ["O", 0.2243, 0.1311, 0.7319], ["O", 0.9424, 0.9462, 0.8943], ["Zr", 0.7151, 0.6421, 0.5331], ["O", 0.5036, 0.8001, 0.7729], ["O", 0.5676, 0.4116, 0.6355], ["O", 0.31, 0.4473, 0.9661], ["O", 0.9252, 0.8844, 0.4628], ["Ta", 0.4371, 0.3335, 0.6096], ["O", 0.5682, 0.0598, 0.773], ["O", 0.1192, 0.6416, 0.4642], ["O", 0.1484, 0.0602, 0.4595], ["O", 0.2014, 0.2585, 0.8023], ["O", 0.2981, 0.9842, 0.7913], ["Ta", 0.2567, 0.9776, 0.501], ["Ta", 0.4609, 0.9502, 0.8048], ["O", 0.7224, 0.7861, 0.499], ["Zr", 0.7448, 0.4703, 0.6356], ["O", 0.6581, 0.6165, 0.7922], ["O", 0.381, 0.8076, 0.845], ["O", 0.4167, 0.0353, 0.4934], ["Ta", 0.3188, 0.3882, 0.5198], ["Zr", 0.0855, 0.6708, 0.5345], ["O", 0.3088, 0.3393, 0.8767], ["O", 0.0394, 0.8015, 0.5799], ["O", 0.9455, 0.2255, 0.8878], ["Zr", 0.6534, 0.9894, 0.7107], ["O", 0.6283, 0.2407, 0.8718], ["Zr", 0.1345, 0.4168, 0.5999], ["O", 0.3011, 0.6691, 0.9237], ["Ta", 0.8713, 0.3987, 0.527], ["Ta", 0.0148, 0.7232, 0.64], ["O", 0.1984, 0.5064, 0.5352], ["Zr", 0.2107, 0.9001, 0.5972], ["Zr", 0.9085, 0.2381, 0.7066], ["O", 0.0343, 0.1354, 0.6775], ["O", 0.392, 0.6088, 0.7999], ["O", 0.8668, 0.6113, 0.6326], ["O", 0.9673, 0.4136, 0.7296], ["O", 0.043, 0.9566, 0.7704], ["O", 0.4655, 0.3265, 0.7994], ["O", 0.2095, 0.0416, 0.553], ["O", 0.1494, 0.7083, 0.7712], ["O", 0.9816, 0.1891, 0.7766], ["O", 0.0957, 0.6388, 0.9738], ["Zr", 0.8387, 0.6015, 0.8334], ["O", 0.4876, 0.1718, 0.6063], ["O", 0.1934, 0.5454, 0.8427], ["Zr", 0.3115, 0.8479, 0.9133], ["O", 0.9472, 0.5904, 0.8884], ["O", 0.8902, 0.8406, 0.6456], ["O", 0.185, 0.9689, 0.9412], ["O", 0.8379, 0.3352, 0.6582], ["O", 0.2639, 0.0535, 0.6383], ["O", 0.482, 0.0333, 0.6924], ["Zr", 0.4822, 0.0015, 0.6313], ["Zr", 0.134, 0.6126, 0.9075], ["O", 0.8473, 0.4129, 0.8467], ["O", 0.1366, 0.3381, 0.6589], ["O", 0.6231, 0.1231, 0.9761], ["O", 0.4688, 0.39, 0.5529], ["O", 0.9199, 0.4117, 0.4638], ["O", 0.9083, 0.357, 0.9749], ["O", 0.9811, 0.6977, 0.7079], ["O", 0.5769, 0.7954, 0.6913], ["O", 0.7677, 0.1288, 0.7121], ["O", 0.9419, 0.6067, 0.7814], ["Ta", 0.2656, 0.3163, 0.933], ["O", 0.8651, 0.7912, 0.8227], ["Zr", 0.6104, 0.584, 0.92], ["Zr", 0.2986, 0.3983, 0.8131], ["Zr", 0.0591, 0.0711, 0.9049], ["O", 0.6302, 0.55, 0.4877], ["O", 0.7001, 0.6811, 0.8742], ["O", 0.7219, 0.2731, 0.788], ["O", 0.7477, 0.4737, 0.9384], ["Ta", 0.0597, 0.5525, 0.7362], ["O", 0.9091, 0.5873, 0.5229], ["Ta", 0.2463, 0.6975, 0.8191], ["O", 0.3904, 0.4512, 0.4712], ["O", 0.2529, 0.253, 0.4921], ["O", 0.6608, 0.6933, 0.5928], ["O", 0.7772, 0.0669, 0.8342]]}, "definitions": "The barrier for holes is the channel's valence edge less the insulator's, and that for electrons is the insulator's conduction edge less the channel's. By our own rule, the glass's valence edge passes over one filled level for every 20 anions, which in oxides usually puts it 0.2 to 0.7 eV under the highest, and with nitrogen can put it further. Its conduction edge passes over up to as many empty levels that are spread over fewer than ten atoms.", "run_times": ["r²SCAN and HSE06 on the channel's crystal in our DFT code (8 atoms): 15 s on 16 vCPUs (AMD EPYC).", "melt, quench and vibrations of the glass with PET-MAD, 6 runs (96 atoms): 2,016 to 2,925 s each on 4 vCPUs (AMD EPYC).", "r²SCAN relaxation of the glass in our DFT code, 6 runs (96 atoms): 234 to 653 s each on 16 vCPUs (AMD EPYC, Intel Xeon).", "levels of the glass in our DFT code, once with HSE06 and twice with dielectric-dependent PBE0, 6 runs (96 atoms): 194 to 673 s each on 16 vCPUs (AMD EPYC, Intel Xeon).", "melt and quench of the insulator on the channel with PET-MAD, 10 runs (212 atoms): 837 to 1,239 s each on 16 vCPUs (AMD EPYC).", "r²SCAN relaxation of the stack in our DFT code, 10 runs (212 atoms): 173 to 340 s each on 16 vCPUs (AMD EPYC, Intel Xeon)."]}